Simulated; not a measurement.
{"formula": "Rb4Cu2BiAs", "space_group": "Amm2", "property": "electric field gradients and quadrupole couplings", "method": {"name": "r²SCAN+rVV10", "program": "dft", "known_error": "In our tests on 74 crystals, 83 quadrupole couplings of various elements lay typically 10% from the measured ones, and within 25% four times in five, though small ones can be far off."}, "notes": ["The gradients are for atoms at rest. Vzz is the tensor's principal value of largest size. A coupling is the size of eQVzz/h, for the isotope's tabulated quadrupole moment Q (Stone, IAEA, INDC(NDS)-0833, 2021, and for Bi arXiv:2503.19488). A site's number counts its element's sites in the structure's order. The gradients are calculated with harder PAW data than usual, which can change the gradients at elements other than Bi by about a tenth.", "Spin–orbit coupling is left out, which can move the gradients at and beside Bi. In our tests it moved some heavy elements' by next to nothing, and Bi's in Bi₂Se₃ by over half."], "caution": "Some of these results are doubtful; see the notes after them.", "values": {"sites": {"Rb1": {"Vzz_1e21_V_per_m2": 1.38, "asymmetry": 0.8, "isotope": "87Rb", "quadrupole_coupling_size_MHz": 4.46, "highest_NQR_line_MHz": 2.46}, "Rb2": {"Vzz_1e21_V_per_m2": -3.0, "asymmetry": 0.52, "isotope": "87Rb", "quadrupole_coupling_size_MHz": 9.68, "highest_NQR_line_MHz": 5.05}, "Cu": {"Vzz_1e21_V_per_m2": -8.04, "asymmetry": 0.09, "isotope": "63Cu", "quadrupole_coupling_size_MHz": 42.7, "highest_NQR_line_MHz": 21.4}, "Bi": {"Vzz_1e21_V_per_m2": -6.88, "asymmetry": 0.73, "Vzz_axis": "along b", "isotope": "209Bi", "quadrupole_coupling_size_MHz": 70.2, "highest_NQR_line_MHz": 11.2}, "As": {"Vzz_1e21_V_per_m2": 3.23, "asymmetry": 0.85, "isotope": "75As", "quadrupole_coupling_size_MHz": 24.3, "highest_NQR_line_MHz": 13.5}}}, "structure": {"cell": {"a": 6.43, "b": 10.833, "c": 7.703}, "sites": [["Rb", "4d", 0, 0.1584, 0], ["Rb", "4e", 0.5, 0.1735, 0.3245], ["Cu", "4c", 0.2945, 0, 0.6879], ["Bi", "2a", 0, 0, 0.4577], ["As", "2b", 0.5, 0, 0.9325]], "relaxed_in": "r²SCAN+rVV10", "starting_structure": "a calculated one from the Open Quantum Materials Database"}, "ground_state": {"method": "r²SCAN+rVV10", "program": "dft", "energy_above_hull_meV_per_atom": 35, "magnetic_order": "none"}, "notes_on_the_results": {"notes": ["By Löwdin's projections, Bi's p orbital along the axis of Vzz holds 1.61 electrons, and the two across it 1.48 each on average. These counts move charge from anions to cations, so they compare only between sites with like neighbours, and to about 0.03 electron. In our tests an imbalance of under 0.2 electron followed the gradient poorly.", "Where the asymmetry is near 1, Vzz's sign and axis say little.", "The remaining notes are on the crystal's structure and ground state.", "At its size, the gap in r²SCAN+rVV10 is typically 20 to 40% too narrow, by our tests, and can be under half the real one."]}, "run_times": {"this_property": ["r²SCAN+rVV10 single point with electric field gradients (8 atoms, 144 k-points, 800 eV cutoff): 1.8 min on 4 vCPUs (Intel Xeon).", "r²SCAN+rVV10 single point (8 atoms, 144 k-points): 38 s on 4 vCPUs (Intel Xeon).", "Together these used 9.7 vCPU-minutes."]}}